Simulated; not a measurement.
{"formula": "Rb3LaAc2S6", "space_group": "C2/m", "property": "Bader charges", "method": {"name": "r²SCAN+rVV10, with Bader's analysis of the density", "program": "our DFT code", "known_error": "In our tests on over 100 crystals, our DFT code's and VASP's mean charges of an element differed by 0.01 e in the median, and by about 0.3 e at most, in perchlorates, where our DFT code's match a calculation with all the electrons."}, "notes": ["A Bader charge is not an oxidation state: in a salt it's usually smaller, and in an alloy it also counts how the atoms share the space.", "Our own script averages the atoms' charges, and gives any maximum of the density on a bond between two like atoms of a non-metal or metalloid to those atoms.", "The values leave out spin–orbit coupling.", "The remaining notes are on the crystal's structure and ground state.", "The gap in r²SCAN+rVV10 is typically 20 to 30% too narrow, by our tests."], "structure": {"cell": {"a": 19.814, "b": 4.389, "c": 9.153, "beta": 106.6}, "sites": [["Rb", "2a", 0, 0, 0], ["Rb", "4i", 0.3334, 0, 0.6662], ["La", "2c", 0, 0, 0.5], ["Ac", "4i", 0.3346, 0, 0.169], ["S", "4i", 0.1539, 0, 0.6028], ["S", "4i", 0.1759, 0, 0.0602], ["S", "4i", 0.4918, 0, 0.2822]], "relaxed_in": "r²SCAN+rVV10", "starting_structure": "a calculated one from the Alexandria database"}, "values": {"mean_charges_e": {"Rb": 0.8, "La": 1.94, "Ac": 2.06, "S": -1.41}, "mean_basin_volumes_Å3": {"Rb": 29.0, "La": 21.9, "Ac": 25.2, "S": 37.0}}, "ground_state": {"method": "r²SCAN+rVV10", "program": "our DFT code", "energy_above_hull_meV_per_atom": 3, "magnetic_order": "none"}, "run_times": {"this_property": ["Our DFT code, r²SCAN+rVV10 single point with Bader charges (12 atoms, 108 k-points): 14 s on 16 vCPUs (AMD EPYC)."]}}